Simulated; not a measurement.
{"formula": "SrAs", "space_group": "P-62m", "property": "point defect", "of": {"defect": "Sr vacancy", "site": ["Sr", "3g", 0.646, 0, 0.5]}, "method": {"name": "r²SCAN+rVV10 supercell at one k-point, searched from several starting structures in PBEsol, corrected for its size, and set against HSE06's band edges", "program": "VASP 6.6.1, with our DFT code for the band edges and the permittivity, and pydefect 0.10.1 for the correction", "known_error": "This sort of defect wasn't checked systematically, but donors' levels deeper than 0.1 eV were 0.4 eV from measured ones on average, and anion vacancies' 0.6 eV; formation energies were 0.5 eV off for Schottky and Frenkel pairs, nearly all in halides, and a like calculation of neutral oxygen vacancies was 0.8 eV off."}, "notes": ["Charges from +2 to −2 were calculated, in a supercell of 48 atoms whose images lie 10.3 Å apart. There, at one mean-value k-point, away from Γ, VASP relaxed twelve defect structures with PBEsol, and then, with r²SCAN+rVV10, the best at each charge that the defect held. A relaxation stops, often at its first step in the second functional, once it is predicted to gain under 4 meV more in the first or 8 meV in the second, and that gain is counted. One that runs out of steps may have up to 50 meV left. The size correction (after Kumagai and Oba) uses a static permittivity of 9.4 to 15.6 by axis. Of two sites it is on the one that is lowest at a charge of 0, by 0.12 eV in PBEsol. Its other charges were started only there, and on another site its levels may differ.", "Each charge's spin was chosen at a k-point that splits degenerate levels, and in PBEsol unless another came close there, so a higher one may be the true one."], "caution": "Some of these results are doubtful; see the notes after them.", "structure": {"cell": {"a": 8.268, "c": 6.188}, "sites": [["Sr", "3f", 0.3116, 0, 0], ["Sr", "3g", 0.646, 0, 0.5], ["As", "2e", 0, 0, 0.298], ["As", "4h", "1/3", "2/3", 0.2076]], "relaxed_in": "r²SCAN+rVV10", "starting_structure": "a calculated one from the Materials Project"}, "values": {"host_band_gap_eV": 0.65, "stable_charges": null, "transition_levels": [{"charges": "-1/-2", "above_valence_band_eV": null, "below_conduction_band_eV": null}], "formation_energy_with_fermi_level_at_valence_band_top_eV": {"-1": null, "-2": 3.07}, "formation_energy_with_fermi_level_in_mid_gap_eV": null, "growth_for_these_energies": {"favours_the_defect": "most", "chemical_potentials_from_elements_at_0_K_eV": {"Sr": -2.23}, "in_equilibrium_with": ["solid Sr₃As₄ from the Materials Project"]}, "opposite_growth": {"chemical_potentials_from_elements_at_0_K_eV": {"Sr": -1.88}, "in_equilibrium_with": ["solid Sr₅As₄ (structure by analogy)"], "adds_to_formation_energy_eV": 0.36}}, "ground_state": {"method": "r²SCAN+rVV10", "program": "our DFT code", "energy_above_hull_meV_per_atom": 0, "magnetic_order": "none"}, "notes_on_the_results": {"notes": ["Aligned by the mean electrostatic potential, HSE06's valence-band top lies 0.21 eV below r²SCAN+rVV10's, and its conduction-band bottom 0.15 eV above r²SCAN+rVV10's, whose gap is 0.30 eV with the supercell's settings. Unless it is said below, a deep level stays put while those edges move, so its depth changes by that edge's shift.", "The level (−1/−2) isn't settled: at a charge of −1, its hole might trap itself in so polar a crystal, and no distortion that would trap it was calculated. At a charge of 0 the hole has a wide orbital made of the band's own states, so that hole's energy is counted from the valence-band top, and moves with it from r²SCAN to HSE06.", "At a charge of 0, with two unpaired electrons and 53% of the atoms' spin on six As, its 6 nearest As (at first 3.18 to 3.23 Å away) move about 0.15 Å outwards. At a charge of −2, its 6 nearest As (at first 3.18 to 3.23 Å away) move about 0.15 Å outwards.", "These further numbers aren't settled. A state at a charge of −1 isn't counted, since a carrier might trap itself more deeply. If it is counted, then by r²SCAN+rVV10's own states, at +2, +1, 0, −1 and −2, (0/−1) lies 0.11 eV above the valence-band top, and (−1/−2) lies 0.04 eV below the conduction-band bottom. A carrier in a wide orbital is counted from its band edge there, and moves with it from r²SCAN to HSE06. The energy of so spread a hole depends on the cell. At its one k-point, the perfect crystal's highest filled level lies 0.24 eV below the valence-band top. The formation energy in mid-gap is then 2.13 eV, under the conditions of growth that favour the defect most.", "Two or more of the vacancy's holes can bond the anions around it in many ways, and the search began from few of those. In our tests on cations' vacancies a wider one lowered some states by over 1 eV, and changed the stable charges of 25 of 38, mostly by adding a positive one low in the gap. So at the charges that hold that many holes the energy may be too high, and a stable charge or a level may be missing or wrong. A separate search, for the crystal's doping limits, found this defect lower, with a formation energy at the valence-band top of 2.46 eV at a charge of −1, though perhaps on another site. So a stable charge or a level may be missing or wrong here. Whether a charge more positive than −1 is stable isn't known, since that turns on an energy that this method can't give.", "These numbers aren't settled, and are only for information. The charges that came out stable are 0 and −2. With the Fermi level at the valence-band top, the formation energy came out at 3.04 eV at a charge of +2, 2.48 eV at +1, 2.35 eV at 0 and 2.82 eV or less at −1. A bound isn't a run's energy, but that of the next charge with a weakly bound carrier added. Counted from the valence-band top, the runs put the level (0/−2) at 0.36 eV. In mid-gap the formation energy came out at 2.35 eV.", "The remaining notes are on the crystal's structure and ground state.", "In r²SCAN+rVV10, a gap as narrow as this crystal's is often half the real one, or less."]}, "run_times": {"this_property": ["Our DFT code, r²SCAN single point, 2 runs (12 atoms): 14 s (36 k-points) and 22 s (150 k-points) on 4 vCPUs (AMD EPYC).", "Our DFT code, r²SCAN single point with band energies (12 atoms, 80 k-points, bands at 64 k-points): 15 s on 16 vCPUs (AMD EPYC).", "Our DFT code, r²SCAN single point with band energies, 3 runs (12 atoms, 80 k-points): from 16 s (bands at 6 k-points) to 21 s (bands at 12 k-points) on 4 vCPUs (AMD EPYC), summing to 54 s.", "Our DFT code, HSE06 single point with band energies (12 atoms, 80 k-points, bands at 1 k-point): 72 s on 16 vCPUs (AMD EPYC).", "Our DFT code, r²SCAN DFPT Γ-point phonons, permittivity and Born charges with their ground state (12 atoms, 80 k-points, 252-point k-mesh for the density and further k-points of its own for the field's response): 2.8 min on 16 vCPUs (AMD EPYC).", "pydefect, finite-size charge corrections, 12 runs: 2 to 3 s each on 4 vCPUs (AMD EPYC), summing to 26 s.", "Its runs, timed or not, include those on the perfect crystal, and any on an element, but not those behind its hull of competing phases."]}}